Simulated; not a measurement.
{"formula": "Al2SiO5", "space_group": "Pnma", "property": "phonon spectrum", "method": {"name": "harmonic phonons by finite displacements in r²SCAN", "program": "The DFT code for the forces and phonopy 4.13 for the interpolation, with our own scripts for the force constants and sums", "known_error": "In our tests of r²SCAN on insulators without moments, the highest optical frequency at Γ, without any longitudinal shift, was typically 1.3% from the measured one (91 crystals) and the entropy at 298 K 1.2% (62), with nine in ten within about 6 and 4%, but one soft polar mode was 30% too low."}, "notes": ["The force constants are from frozen waves at 8 distinct wavevectors, on a superlattice that is at least 11 Å across.", "The LO–TO splitting is from Born charges and ε∞ found by perturbation theory with r²SCAN.", "The optical frequencies at Γ are without the shift of the longitudinal modes.", "The sums over the modes are given whether or not the crystal survives to each temperature, and leave out anharmonicity and thermal expansion.", "An instability between the calculated wavevectors could be missed, as could a weak one to a uniform strain.", "The Debye temperature is that of a Debye spectrum with the same mean frequency, and can lie far from the usual one, which rests on the sound waves.", "The dispersion's lines are in the reciprocal axes of the conventional cell, and run from Γ up to the wave that doubles the primitive cell. A point with * is interpolated, which is least sure for the lowest branches, and can make a real mode imaginary. At ζ = 0 the longitudinal modes have their shift for that direction. Only the lowest and the highest modes are listed, and … stands for the rest.", "Wavevectors q are in the reciprocal axes of the conventional cell.", "The remaining notes are on the crystal's structure and ground state.", "The gap in r²SCAN is typically 20 to 30% too narrow, by our tests."], "structure": {"cell": {"a": 7.68, "b": 5.767, "c": 7.499}, "sites": [["Al", "4a", 0, 0, 0], ["Al", "4c", 0.1549, 0.25, 0.3575], ["Si", "4c", 0.3403, 0.25, 0.8464], ["O", "4c", 0.0017, 0.25, 0.5231], ["O", "4c", 0.0665, 0.25, 0.1431], ["O", "4c", 0.4091, 0.25, 0.6399], ["O", "8d", 0.2227, 0.0143, 0.8742]], "relaxed_in": "r²SCAN", "starting_structure": "a measured one from the Crystallography Open Database"}, "values": {"has_imaginary_modes": false, "highest_frequency_cm-1": 1233, "optical_frequencies_at_gamma_cm-1": [115, 144, 145, 150, 163, 187, 190, 195, 210, 217, 236, 242, 247, 259, 260, 260, 267, 275, 297, 301, 306, 310, 312, 315, 320, 321, 327, 337, 340, 347, 351, 363, 374, 375, 387, 391, 397, 408, 422, 424, 431, 437, 438, 438, 453, 455, 477, 481, 486, 505, 523, 530, 546, 556, 561, 596, 600, 604, 608, 615, 629, 633, 634, 640, 647, 685, 689, 692, 707, 714, 714, 731, 772, 788, 793, 815, 820, 873, 885, 898, 899, 900, 901, 906, 907, 954, 956, 962, 1038, 1133, 1138, 1171, 1179], "highest_longitudinal_frequency_at_gamma_cm-1": 1233, "frequencies_at_zone_boundary_cm-1": {"q = (0, 0, 1/2)": [90, 90, 101, 101, 159, 159, 171, 171, 193, 193, 209, 209, 223, 223, 229, 229, 231, 231, 263, 263, 283, 283, 297, 297, 298, 298, 309, 309, 323, 323, 361, 361, 370, 370, 372, 372, 382, 382, 395, 395, 409, 409, 428, 428, 429, 429, 469, 469, 478, 478, 483, 483, 508, 508, 555, 555, 559, 559, 570, 570, 607, 607, 618, 618, 640, 640, 668, 668, 682, 682, 703, 703, 710, 710, 742, 742, 801, 801, 847, 847, 887, 887, 898, 898, 904, 904, 910, 910, 954, 954, 1023, 1023, 1137, 1137, 1200, 1200], "q = (1/2, 0, 1/2)": [98, 98, 123, 123, 146, 146, 150, 150, 167, 167, 213, 213, 226, 226, 238, 238, 240, 240, 285, 285, 293, 293, 293, 293, 305, 305, 319, 319, 329, 329, 340, 340, 349, 349, 379, 379, 383, 383, 394, 394, 403, 403, 419, 419, 424, 424, 484, 484, 486, 486, 492, 492, 512, 512, 514, 514, 560, 560, 582, 582, 595, 595, 622, 622, 638, 638, 681, 681, 689, 689, 698, 698, 714, 714, 745, 745, 801, 801, 852, 852, 891, 891, 900, 900, 902, 902, 906, 906, 962, 962, 996, 996, 1139, 1139, 1201, 1201], "q = (1/2, 0, 0)": [102, 102, 119, 119, 126, 126, 151, 151, 166, 166, 193, 193, 234, 234, 234, 234, 243, 243, 278, 278, 287, 287, 303, 303, 316, 316, 319, 319, 333, 333, 337, 337, 355, 355, 366, 366, 381, 381, 389, 389, 409, 409, 431, 431, 434, 434, 453, 453, 467, 467, 512, 512, 521, 521, 556, 556, 564, 564, 587, 587, 619, 619, 621, 621, 638, 638, 638, 638, 685, 685, 702, 702, 728, 728, 764, 764, 790, 790, 828, 828, 882, 882, 899, 899, 904, 904, 910, 910, 954, 954, 1002, 1002, 1136, 1136, 1209, 1209], "q = (0, 1/2, 0)": [130, 130, 132, 132, 165, 165, 166, 166, 200, 200, 217, 217, 230, 230, 242, 242, 274, 274, 285, 285, 287, 287, 317, 317, 335, 335, 337, 337, 357, 357, 363, 363, 390, 390, 398, 398, 399, 399, 411, 411, 427, 427, 430, 430, 438, 438, 463, 463, 464, 464, 470, 470, 485, 485, 529, 529, 532, 532, 564, 564, 569, 569, 591, 591, 645, 645, 658, 658, 658, 658, 680, 680, 741, 741, 756, 756, 795, 795, 811, 811, 888, 888, 894, 894, 913, 913, 945, 945, 1002, 1002, 1005, 1005, 1149, 1149, 1155, 1155], "q = (1/2, 1/2, 0)": [135, 135, 135, 135, 167, 167, 167, 167, 204, 204, 204, 204, 239, 239, 239, 239, 273, 273, 273, 273, 318, 318, 318, 318, 338, 338, 338, 338, 354, 354, 354, 354, 384, 384, 384, 384, 400, 400, 400, 400, 425, 425, 425, 425, 448, 448, 448, 448, 486, 486, 486, 486, 508, 508, 508, 508, 545, 545, 545, 545, 584, 584, 584, 584, 629, 629, 629, 629, 691, 691, 691, 691, 746, 746, 746, 746, 803, 803, 803, 803, 888, 888, 888, 888, 940, 940, 940, 940, 987, 987, 987, 987, 1158, 1158, 1158, 1158], "q = (1/2, 1/2, 1/2)": [152, 152, 152, 152, 189, 189, 189, 189, 209, 209, 209, 209, 228, 228, 228, 228, 267, 267, 267, 267, 286, 286, 286, 286, 343, 343, 343, 343, 361, 361, 361, 361, 394, 394, 394, 394, 410, 410, 410, 410, 435, 435, 435, 435, 448, 448, 448, 448, 473, 473, 473, 473, 488, 488, 488, 488, 544, 544, 544, 544, 597, 597, 597, 597, 626, 626, 626, 626, 687, 687, 687, 687, 745, 745, 745, 745, 814, 814, 814, 814, 892, 892, 892, 892, 927, 927, 927, 927, 990, 990, 990, 990, 1161, 1161, 1161, 1161], "q = (0, 1/2, 1/2)": [156, 156, 158, 158, 166, 166, 176, 176, 208, 208, 212, 212, 230, 230, 240, 240, 250, 250, 252, 252, 313, 313, 322, 322, 333, 333, 341, 341, 351, 351, 354, 354, 380, 380, 389, 389, 408, 408, 418, 418, 435, 435, 436, 436, 441, 441, 446, 446, 476, 476, 478, 478, 490, 490, 498, 498, 532, 532, 546, 546, 611, 611, 612, 612, 624, 624, 633, 633, 656, 656, 682, 682, 744, 744, 751, 751, 813, 813, 813, 813, 890, 890, 895, 895, 920, 920, 925, 925, 986, 986, 1011, 1011, 1153, 1153, 1166, 1166]}, "dispersion_cm-1": {"(ζ, 0, 0)": {"ζ = 0": [0, 0, 0, 115, 144, 145, 150, 163, 187, 191, 195, 210, 217, 236, 242, 247, 259, "…", 1038, 1133, 1138, 1179, 1233], "ζ = 1/4*": [55, 65, 87, 110, 138, 146, 150, 161, 168, 179, 184, 204, 227, 240, 246, "…", 1026, 1134, 1137, 1189, 1226], "ζ = 1/2": [102, 102, 119, 119, 126, 126, 151, 151, 166, 166, 193, 193, 233, 233, 234, 234, 243, 243, 278, 278, 287, 287, 303, 303, 316, 316, 319, 319, 333, 333, "…", 910, 910, 954, 954, 1002, 1002, 1136, 1136, 1209, 1209]}, "(0, ζ, 0)": {"ζ = 0": [0, 0, 0, 115, 144, 145, 150, 163, 187, 190, 210, 214, 217, 236, 242, 247, 259, "…", 1038, 1133, 1138, 1171, 1179], "ζ = 1/4*": [69, 85, 129, 136, 137, 154, 155, 167, 195, 196, 218, 225, 235, 243, 248, "…", 1027, 1137, 1142, 1164, 1171], "ζ = 1/2": [130, 130, 132, 132, 165, 165, 166, 166, 200, 200, 217, 217, 230, 230, 242, 242, 274, 274, 285, 285, 287, 287, 317, 317, 335, 335, 337, 337, 357, 357, "…", 945, 945, 1002, 1002, 1005, 1005, 1149, 1149, 1155, 1155]}, "(0, 0, ζ)": {"ζ = 0": [0, 0, 0, 116, 144, 145, 150, 163, 187, 190, 195, 210, 217, 236, 242, 247, 259, "…", 1038, 1133, 1138, 1171, 1223], "ζ = 1/4*": [53, 54, 96, 122, 134, 146, 156, 161, 193, 196, 203, 205, 214, 217, 242, "…", 1032, 1134, 1138, 1180, 1216], "ζ = 1/2": [90, 90, 101, 101, 159, 159, 171, 171, 193, 193, 209, 209, 223, 223, 229, 229, 231, 231, 263, 263, 283, 283, 297, 297, 298, 298, 309, 309, 323, 323, "…", 910, 910, 954, 954, 1023, 1023, 1137, 1137, 1200, 1200]}}, "density_of_states": {"bin_width_cm-1": 100, "percent_of_modes": [1, 9, 14, 17, 15, 9, 11, 6, 7, 7, 1, 4, 0]}, "mean_frequency_cm-1": 525, "mean_frequency_by_element_cm-1": {"Al": 449, "Si": 607, "O": 539}, "debye_temperature_of_the_mean_frequency_K": 1007, "widest_gap_cm-1": 95, "branch_groups": [{"branches": 76, "range_cm-1": [0, 772], "kinetic_energy_percent": {"O": 60, "Al": 30, "Si": 10}}, {"branches": 4, "range_cm-1": [788, 862], "kinetic_energy_percent": {"O": 74, "Al": 17}}, {"branches": 12, "range_cm-1": [873, 1038], "kinetic_energy_percent": {"O": 69, "Si": 26}}, {"branches": 4, "range_cm-1": [1133, 1233], "kinetic_energy_percent": {"O": 76, "Si": 20}}], "zero_point_energy_meV_per_atom": 97.6, "vibrational_free_energy_meV_per_atom": {"50 K": 98, "100 K": 97, "200 K": 93, "298 K": 83, "600 K": 24, "1000 K": -105}, "vibrational_entropy_J_per_K_mol_atoms": {"50 K": 0.3, "100 K": 1.8, "200 K": 6.7, "298 K": 11.9, "600 K": 25.0, "1000 K": 36.6}, "isochoric_heat_capacity_J_per_K_mol_atoms": {"50 K": 0.9, "100 K": 4.0, "200 K": 10.7, "298 K": 15.3, "600 K": 21.4, "1000 K": 23.5}, "isochoric_specific_heat_at_298_K_J_per_g_K": 0.757, "mean_on_site_force_constant_N_per_m": {"Al": 384, "Si": 771, "O": 351}, "rms_displacement_along_one_axis_at_298_K_Å": {"Al": 0.06, "Si": 0.057, "O": 0.075}, "rms_displacement_along_one_axis_at_0_K_Å": {"Al": 0.042, "Si": 0.039, "O": 0.053}, "rms_displacement_by_axis_at_298_K_Å": {"Al": {"a": 0.065, "b": 0.054, "c": 0.062}, "Si": {"a": 0.061, "b": 0.052, "c": 0.059}, "O": {"a": 0.077, "b": 0.068, "c": 0.079}}}, "measured": ["The measured heat capacity is 15.46 J/(K·mol of atoms), at 298 K, by adiabatic calorimetry (Hemingway et al., American Mineralogist, 1991).", "The measured standard entropy is 11.99 J/(K·mol of atoms), at 298 K, by adiabatic calorimetry (Hemingway et al., American Mineralogist, 1991).", "A measured heat capacity is at constant pressure, and so tends to lie above one at constant volume. It also includes any share of the spins and of the conduction electrons.", "A measured entropy includes any share of the spins and of the conduction electrons, and what expansion adds, which a value at a fixed volume leaves out.", "Measured: Debye temperature 809 K (single crystal, from elastic constants, mean sound speed from measured single-crystal elastic constants).", "Measured: Debye temperature 900 K (calorimetric, adiabatic calorimetry below about 20 K).", "Measured: Debye temperature 772 K (sillimanite, from elastic constants).", "Measured: heat capacity 124.52 J/(mol K) (sillimanite, 298 K).", "Measured: heat capacity 122.6 J/(mol K) (sillimanite, single crystal, 298 K).", "Measured: heat capacity 120 J/(mol K), or 15 J/(K·mol of atoms) (sillimanite, 273 K).", "Measured: standard entropy 95.44 J/(mol K) (298.15 K, evaluated compilation).", "Measured: standard entropy 95.93 J/(mol K), or 11.991 J/(K·mol of atoms) (sillimanite, 298 K).", "Measured: standard entropy 95.4 J/(mol K) (sillimanite, 298 K)."], "ground_state": {"method": "r²SCAN", "program": "dft", "energy_above_hull_meV_per_atom": 0, "magnetic_order": "none"}, "notes_on_the_results": {"notes": ["The zone's boundary is listed only where a wave doubles the cell. The softest mode there has 56% of its kinetic energy on O, 27% on Al and 17% on Si, and moves the atoms mostly along a. O moves furthest."]}, "run_times": {"this_property": ["r²SCAN single point (32 atoms, 32 k-points): 15 s on 4 vCPUs (AMD EPYC).", "r²SCAN single point, 126 runs: from 7 s (32 atoms, 32 k-points) to 30 s (64 atoms, 16 k-points) on 16 vCPUs, summing to 31 min.", "r²SCAN DFPT permittivity and Born charges with their ground state (32 atoms, 36 k-points, further k-points of its own for the field's response): 14 s on 16 vCPUs (AMD EPYC).", "phonopy, phonon spectrum and thermal properties from given force constants (32 atoms): 9 s on 4 vCPUs (AMD EPYC).", "phonopy, phonon density of states from given force constants (32 atoms): 2 s on 4 vCPUs (Intel Xeon).", "phonopy, phonon dispersion from given force constants (32 atoms): 2 s on 4 vCPUs (Intel Xeon).", "Together these used 8.3 vCPU-hours."]}}